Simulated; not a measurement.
{"formula": "Mg2Pd5Pt", "space_group": "Pbam", "property": "plasma frequency and Fermi velocity", "method": {"name": "r²SCAN", "program": "The DFT code and BoltzTraP2 26.3.1", "known_error": "In our tests on 28 metals, its plasma frequencies missed the measured ones by 13% in the median and were mostly too high, most of all in the magnets Fe and FeSn, at 1.7 and 2.6 times the measured."}, "notes": ["BoltzTraP2 interpolated the bands from 7092 irreducible k-points. The sums over the Fermi surface are at 300 K, without spin–orbit coupling. The plasma frequency is Drude's, unscreened. All electrons are taken to have one mean free path λ, which isn't calculated. Correlations that make electrons heavier are left out."], "structure": {"cell": {"a": 5.544, "b": 11.089, "c": 3.953}, "sites": [["Mg", "4g", 0.2437, 0.1251, 0], ["Pd", "2b", 0, 0, 0.5], ["Pd", "4g", 0.2428, 0.3755, 0], ["Pd", "4h", 0.0102, 0.7496, 0.5], ["Pt", "2d", 0, 0.5, 0.5]], "relaxed_in": "r²SCAN", "starting_structure": "a calculated one from the Alexandria database"}, "values": {"plasma_frequency_eV": 4.92, "rms_fermi_velocity_1e5_m_per_s": 4.05, "resistivity_times_mean_free_path_1e-16_ohm_m2": 10.0, "lowest_plasma_frequency_eV": 4.62, "highest_plasma_frequency_eV": 5.08, "resistivity_times_mean_free_path_along_best_axis_1e-16_ohm_m2": 9.23, "resistivity_times_mean_free_path_along_worst_axis_1e-16_ohm_m2": 10.7}, "ground_state": {"method": "r²SCAN", "program": "dft", "energy_above_hull_meV_per_atom": 6, "magnetic_order": "none"}, "notes_on_the_results": {"notes": ["The plasma frequency is 5.08 eV along a, 5.06 along b and 4.62 along c, with a root mean square of 4.92. On their own k-mesh, these sums have 0.86 states per eV and atom at the Fermi level.", "The resistivity times λ is 9.23 × 10⁻¹⁶ Ω m² along a, 10.3 along b and 10.7 along c, with a harmonic mean of 10.0."]}, "run_times": {"this_property": ["r²SCAN single point with band energies, 26 runs (16 atoms, 180 k-points): from 13 s (bands at 64 k-points) to 90 s (bands at 320 k-points) on 16 vCPUs, summing to 15 min.", "BoltzTraP2, band interpolation and Boltzmann transport, 5 runs (16 atoms, 11 bands): from 7 s (159 irreducible k-points) to 51 s (2,608 irreducible k-points) on 4 vCPUs (AMD EPYC), summing to 91 s.", "BoltzTraP2, band interpolation and Boltzmann transport (16 atoms, 11 bands, 7,092 irreducible k-points): 3.0 min on 32 vCPUs (AMD EPYC).", "Together these used 5.7 vCPU-hours."]}}